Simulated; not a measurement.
{"formula": "Al(SH)Se", "space_group": "Cm", "property": "relaxed structure and formation energy", "method": {"name": "r²SCAN+rVV10", "program": "dft", "known_error": "On layered crystals in our tests, it missed measured formation enthalpies by 0.08 eV per atom and volumes by 1.9% on average. Its competing phases and elements may have used any of our builds. Put on one zero, their energies agreed within 0.13 meV per atom in nine of ten, but about one magnetic run in fifty ended in another state."}, "notes": ["The hull is built from a list of measured and predicted phases of these elements, in the same method. Most of those were relaxed by a learned potential and then loosely by DFT, which in a few left the potential's cell as it was.", "The formation energy leaves out zero-point energy, which matters with so much hydrogen.", "Our list of phases has no other structure of this formula, so none was compared.", "The gap in r²SCAN+rVV10 is typically 20 to 30% too narrow, by our tests."], "structure": {"cell": {"a": 6.553, "b": 3.809, "c": 6.486, "beta": 92.42}, "sites": [["Al", "2a", 0, 0, 0], ["H", "2a", 0.188, 0, 0.3685], ["Se", "2a", 0.6607, 0, 0.8341], ["S", "2a", 0.9827, 0, 0.3363]], "relaxed_in": "r²SCAN+rVV10", "before_relaxation": {"source": "a calculated one from the Alexandria database", "space_group": "Cm", "cell": {"a": 6.628, "b": 3.857, "c": 7.303, "beta": 94.55}, "sites": [["Al", "2a", 0, 0, 0], ["H", "2a", 0.201, 0, 0.3278], ["Se", "2a", 0.6545, 0, 0.8494], ["S", "2a", 0.9958, 0, 0.3008]]}}, "values": {"formation_energy_eV_per_atom": -0.712, "energy_above_hull_meV_per_atom": 31, "cohesive_energy_eV_per_atom": 3.68, "band_gap_eV": 2.52, "gap_is_direct": false, "least_direct_gap_eV": 2.6, "density_g_per_cm3": 2.85, "volume_Å3_per_atom": 20.22, "magnetic_order": "none", "dimensions_of_bonding": 2, "is_polar": true, "nearest_neighbours_Å": {"H–S": 1.35, "Al–S": 2.19, "Al–Se": 2.43}, "neighbours": {"Al": "1 S at 2.19 Å and 3 Se (1 at 2.43 and 2 at 2.45 Å) [AlSSe₃ tetrahedron, angles 102 to 119°]", "H": "1 S at 1.35 Å, facing 2 S at 2.73 Å (S–H···S 134°)", "Se": "3 Al (1 at 2.43 and 2 at 2.45 Å)", "S": "1 H at 1.35 Å and 1 Al at 2.19 Å"}, "shortest_distances_of_other_pairs_Å": {"Al–Al": 3.79}, "lowest_mixture_of_other_formulas": [{"formula": "Al2Se3", "space_group": "Pnma", "share_of_atoms": 0.417, "formation_energy_eV_per_atom": -0.996, "structure_is_by_analogy": true}, {"formula": "H2S", "space_group": "Pbcm", "share_of_atoms": 0.375, "formation_energy_eV_per_atom": -0.175, "structure_is_from": "the Materials Project"}, {"formula": "Al2S3", "space_group": "I4_1/amd", "share_of_atoms": 0.208, "formation_energy_eV_per_atom": -1.26, "structure_is_from": "the Materials Project"}], "energy_above_that_mixture_meV_per_atom": 31}, "notes_on_the_results": {"notes": ["DFT reaches this structure both by itself and after a learned potential has taken the relaxation's first steps. No distortion of lower symmetry was looked for, except any that an order of spins or orbitals brings, so the crystal may be unstable against one.", "Through its 3 Se and 1 S, Al shares corners with 6 Al (Al–Se–Al 102°).", "The strongest bonds, judged by their lengths, form layers, and the shortest contact between those is H–Se at 3.58 Å. Between atoms other than H it is Se–S at 3.88 Å.", "The formation energy is relative to fcc Al, H₂ molecules, trigonal Se and orthorhombic S₈.", "The Al₂Se₃ in the mixture lies 5 meV per atom below a measured form, which is in space group Cc (COD 2310488).", "No moments survive from a start with parallel spins.", "The band gap is indirect, from Γ to a point near k = (0.96, 0, 0.33). The least direct gap lies at Γ. Here k is in the reciprocal axes of the conventional cell."]}, "run_times": {"relaxation_and_ground_state": ["The learned potential PET-MAD, first guess at the structure, which DFT may not use (4 atoms): 17 s on 4 vCPUs (AMD EPYC).", "r²SCAN+rVV10 single point, 2 runs (4 atoms, 108 k-points, spin-polarised): 14 s each on 4 vCPUs (Intel Xeon).", "r²SCAN+rVV10 relaxation, 3 runs (4 atoms): from 9 s (75 k-points, 2 steps) to 23 s (108 k-points, 9 steps) on 4 vCPUs (Intel Xeon), summing to 48 s.", "r²SCAN+rVV10 relaxation (4 atoms, 480 k-points, 6 steps): 14 s on 16 vCPUs (Intel Xeon).", "r²SCAN+rVV10 single point with band energies, 3 runs (4 atoms, 108 k-points): from 6 s (bands at 10 k-points) to 11 s (bands at 195 k-points) on 4 vCPUs (Intel Xeon), summing to 25 s.", "Together these used 12 vCPU-minutes."]}}